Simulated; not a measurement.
{"series": "Competing phases: rutile TiO₂ with n times 1 Sr for Ti and 2 Ta for Ti, in the lowest arrangement found, stress-free", "what_changes": "the share", "about": "These values are gathered from the members' own records, and the series may have further members that aren't given here. A pair of members is compared in the methods that have both. The methods disagree on it if two put it in opposite orders, each by more than any stated margin, and it's otherwise too close to tell if one is within that margin. Signs are counted likewise. A percentage is null where the mean size is within the margin. Agreement between methods doesn't show that they're right.", "quantities": [{"quantity": "the anatase phase's energy over the rutile one's, in meV per formula unit", "methods_and_checks": [{"for": ["n = 0"], "about": "DFT in VASP at 0 K, in small ordered cells, from structures that the learned potential PET-MAD proposed. Each functional has its own relaxations, but for HSE06, which is on the r²SCAN+rVV10 structures. Of the checks against measurements that bear on such cells, r²SCAN+rVV10 passed none and missed 1, as the members' records say. Every method here puts undoped anatase, brookite and α-PbO₂-type TiO₂ below rutile, though all three are measured to lie above it."}, {"for": ["n = 1 in 16 formula units, Ti₁₃SrTa₂O₃₂", "n = 1 in 8 formula units, Ti₅SrTa₂O₁₆"], "about": "DFT in VASP at 0 K, in small ordered cells, from structures that the learned potential PET-MAD proposed. Each functional has its own relaxations, but for HSE06, which is on the r²SCAN+rVV10 structures. Of the checks against measurements that bear on such cells, r²SCAN+rVV10 passed none and missed 1, as the members' records say. A doped cell is one arrangement in one shape of cell, either of which can decide the sign of a change. Every method here puts undoped anatase, brookite and α-PbO₂-type TiO₂ below rutile, though all three are measured to lie above it."}], "members": [{"member": "n = 0", "r²SCAN+rVV10": -4.3, "PBEsol": -62.8, "LDA": -34.6, "HSE06": -91.3}, {"member": "n = 1 in 16 formula units, Ti₁₃SrTa₂O₃₂", "note": "As the cell repeats, its added Sr and Ta atoms form endless rows of sites under 4.7 Å apart. ", "r²SCAN+rVV10": -5.3, "PBEsol": -65.1, "LDA": -28.9, "HSE06": -106.8}, {"member": "n = 1 in 8 formula units, Ti₅SrTa₂O₁₆", "note": "As the cell repeats, its added Ta and Sr atoms form an endless network of sites under 4.7 Å apart, with the arrangement that is lowest in r²SCAN+rVV10 and the LDA. As the cell repeats, its added Ta and Sr atoms form endless rows of sites under 4.7 Å apart, with the arrangement that is lowest in PBEsol. The rutile cell ends in another form in PBEsol than in r²SCAN+rVV10 and the LDA, so their values are for different structures, in which some distances differ by about 2.0 Å or more, even at one volume. HSE06's energy for the rutile cell isn't for the form that r²SCAN+rVV10 kept, but for another of that functional's relaxed forms, which HSE06 puts 18 meV per formula unit lower.", "r²SCAN+rVV10": -85.6, "PBEsol": -114.6, "LDA": -109.5, "HSE06": -144.0}], "agreement": {"margin": 1.5, "all methods": {"on_each_member's_sign": {"agree": 3, "disagree": 0}, "on_each_pair's_order": {"agree": 2, "disagree": 1}}, "PBEsol against r²SCAN+rVV10": {"on_each_member's_sign": {"agree": 3, "disagree": 0}, "on_each_pair's_order": {"agree": 2, "disagree": 0, "too_close_to_tell": 1}, "mean_difference": -49.1, "mean_absolute_difference_as_percent_of_the_mean_size": 154.7, "mean_absolute_difference_in_changes_between_members_as_percent_of_their_mean_size": 37.9}, "LDA against r²SCAN+rVV10": {"on_each_member's_sign": {"agree": 3, "disagree": 0}, "on_each_pair's_order": {"agree": 2, "disagree": 0, "too_close_to_tell": 1}, "mean_difference": -25.9, "mean_absolute_difference_as_percent_of_the_mean_size": 81.7, "mean_absolute_difference_in_changes_between_members_as_percent_of_their_mean_size": 8.2}, "HSE06 against r²SCAN+rVV10": {"on_each_member's_sign": {"agree": 3, "disagree": 0}, "on_each_pair's_order": {"agree": 2, "disagree": 0, "too_close_to_tell": 1}, "mean_difference": -82.3, "mean_absolute_difference_as_percent_of_the_mean_size": 259.3, "mean_absolute_difference_in_changes_between_members_as_percent_of_their_mean_size": 53.0}}}, {"quantity": "the α-PbO₂-type phase's energy over the rutile one's, in meV per formula unit", "methods_and_checks": [{"for": ["n = 0"], "about": "DFT in VASP at 0 K, in small ordered cells, from structures that the learned potential PET-MAD proposed. Each functional has its own relaxations, but for HSE06, which is on the r²SCAN+rVV10 structures. Of the checks against measurements that bear on such cells, r²SCAN+rVV10 passed none and missed 1, as the members' records say. Every method here puts undoped anatase, brookite and α-PbO₂-type TiO₂ below rutile, though all three are measured to lie above it."}, {"for": ["n = 1 in 16 formula units, Ti₁₃SrTa₂O₃₂", "n = 1 in 8 formula units, Ti₅SrTa₂O₁₆"], "about": "DFT in VASP at 0 K, in small ordered cells, from structures that the learned potential PET-MAD proposed. Each functional has its own relaxations, but for HSE06, which is on the r²SCAN+rVV10 structures. Of the checks against measurements that bear on such cells, r²SCAN+rVV10 passed none and missed 1, as the members' records say. A doped cell is one arrangement in one shape of cell, either of which can decide the sign of a change. Every method here puts undoped anatase, brookite and α-PbO₂-type TiO₂ below rutile, though all three are measured to lie above it."}], "members": [{"member": "n = 0", "r²SCAN+rVV10": -26.6, "PBEsol": -22.4, "LDA": -28.5, "HSE06": -6.2}, {"member": "n = 1 in 16 formula units, Ti₁₃SrTa₂O₃₂", "note": "As the cell repeats, its added Sr and Ta atoms form endless rows of sites under 4.7 Å apart. The α-PbO₂-type cell is partly rebuilt, since its framework has 4 bonds that the ideal phase lacks. ", "r²SCAN+rVV10": -67.8, "PBEsol": -59.2, "LDA": -81.3, "HSE06": -41.9}, {"member": "n = 1 in 8 formula units, Ti₅SrTa₂O₁₆", "note": "As the cell repeats, its added Ta and Sr atoms form an endless network of sites under 4.7 Å apart, with the arrangement that is lowest in r²SCAN+rVV10 and the LDA. As the cell repeats, its added Ta and Sr atoms form endless rows of sites under 4.7 Å apart, with the arrangement that is lowest in PBEsol. The rutile cell ends in another form in PBEsol than in r²SCAN+rVV10 and the LDA, so their values are for different structures, in which some distances differ by about 2.0 Å or more, even at one volume. The α-PbO₂-type cell is partly rebuilt, since its framework has 4 bonds that the ideal phase lacks. HSE06's energy for the rutile cell isn't for the form that r²SCAN+rVV10 kept, but for another of that functional's relaxed forms, which HSE06 puts 18 meV per formula unit lower.", "r²SCAN+rVV10": -132.4, "PBEsol": -93.7, "LDA": -157.7, "HSE06": -53.2}], "agreement": {"margin": 1.5, "all methods": {"on_each_member's_sign": {"agree": 3, "disagree": 0}, "on_each_pair's_order": {"agree": 3, "disagree": 0}}, "PBEsol against r²SCAN+rVV10": {"on_each_member's_sign": {"agree": 3, "disagree": 0}, "on_each_pair's_order": {"agree": 3, "disagree": 0}, "mean_difference": 17.2, "mean_absolute_difference_as_percent_of_the_mean_size": 22.7, "mean_absolute_difference_in_changes_between_members_as_percent_of_their_mean_size": 32.6}, "LDA against r²SCAN+rVV10": {"on_each_member's_sign": {"agree": 3, "disagree": 0}, "on_each_pair's_order": {"agree": 3, "disagree": 0}, "mean_difference": -13.6, "mean_absolute_difference_as_percent_of_the_mean_size": 17.9, "mean_absolute_difference_in_changes_between_members_as_percent_of_their_mean_size": 22.1}, "HSE06 against r²SCAN+rVV10": {"on_each_member's_sign": {"agree": 3, "disagree": 0}, "on_each_pair's_order": {"agree": 3, "disagree": 0}, "mean_difference": 41.8, "mean_absolute_difference_as_percent_of_the_mean_size": 55.3, "mean_absolute_difference_in_changes_between_members_as_percent_of_their_mean_size": 55.6}}}]}